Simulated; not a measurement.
{"material": "amorphous SiO₂/largely crystalline HfO₂ with an oxide layer of 75% P and 25% Zr", "family": "dipole layers between amorphous silica and largely crystalline hafnia", "design": {"dopant": "Zr", "codopant": "P", "share": 75}, "added_cations_1e14_per_cm2": {"P": 5.44, "Zr": 1.81}, "method": "Learned potentials made this structure. NEP89 quenched the two films, and PET-MAD relaxed them, and then, with every mass set to 25 u, melted the middle of the stack at 5000 K, held it at 3200 K for 4.5 ps, cooled it to 1400 K in 9 ps and then to 100 K, and relaxed it. r²SCAN at 500 eV (PAW, Γ point, dipole correction) then relaxed it for up to 12 steps, towards 0.12 eV/Å. Atoms tagged 0 stayed where the potentials put them, and those tagged 2 moved as one body. The undoped stacks' and crystalline oxides' values were calculated beforehand in the DFT code, with the same PAW files. A threshold shift is the vacuum step of a blank, which is the same stack with a layer of HfO₂, less this stack's. In trials with P alone, no chain of bonds joined the silica to the hafnia in 3 of 16 cells. The shift of such a cell is that of two separate faces with the oxide between them, and not of a bonded gate stack.", "check_against_measurements": "This method missed its check: for six elements, differences between mean shifts were 0.32 V off, where 0.25 was allowed and predicting no change gives 0.44. That supports a large change's direction, and not its size. The other quantities are unchecked. No measured shift was compared for P. No measured shift was compared for Zr.", "limits": "There is no silicon channel, gate metal or fixed charge, and the layer was put at the interface by hand. The potentials have no explicit long-range electrostatics. PET-MAD's energies favour large dipoles more than r²SCAN's do, so it probably exaggerates differences between layers. The slab's free faces can set its gap. The melt's height is fixed by an assumed volume for each oxide, which the added thickness mostly repeats.", "note": "This is one small glass. Its step scatters from glass to glass by 0.6 to 1.2 V, depending on the layer, so only the mean of many is a prediction. A state's shares are as the DFT code divides it among the atoms, and another division would give other shares.", "zero_of_the_shifts": "The blank only adds HfO₂ to HfO₂, which should shift nothing, yet its vacuum step lies 0.26 ± 0.05 V from that of the stack with no layer, for an unknown cause. So the zero of these shifts is unsure by about that much, and those from the blank were mostly more negative than the measured ones.", "threshold_shift_of_all_cells_V": {"mean": -0.471, "standard_error": 0.108, "cells": 128, "mean_from_the_stack_with_no_layer": -0.206}, "r2SCAN": {"vacuum_step_hafnia_less_silica_eV": 1.21, "slab_gap_eV": 2.954, "highest_filled_state_shares": {"Si": 0.0, "O": 0.95, "Hf": 0.05, "P": 0.0, "Zr": 0.0}, "lowest_empty_state_shares": {"Si": 0.3, "O": 0.69, "Hf": 0.0, "P": 0.01, "Zr": 0.0}, "threshold_shift_V": -3.185, "largest_force_left_eV_per_angstrom": 0.194, "dopants": {"P": {"effective_coordination_number": 3.88, "oxygen_bond_angstrom": 1.536, "share_of_its_oxygens_on_Si": 0.43, "share_of_its_oxygens_on_Hf": 0.26}, "Zr": {"effective_coordination_number": 4.46, "oxygen_bond_angstrom": 2.015, "share_of_its_oxygens_on_Si": 0.22, "share_of_its_oxygens_on_Hf": 0.33}}, "Si_O_Si_bridges": 42, "oxygens_on_one_Si": 12, "O_O_bonds": 0}, "structure_from_the_learned_potentials": {"cell_angstrom": [10.5, 10.5, 30.0], "elements": "Si Si O O O Si O Si Si O O Si O O Si O O O O O O Si O O Si Si Si Si O O O Si O O O O Si O Si O O O O O Si O O O Si O O Si O Si O O Si O O O Si O Si O O O O O Si O Si O O O O Hf O Hf O Hf O O Hf O Hf Hf O O Hf O O O Hf O Hf O Hf O O O Hf O Hf O Hf Hf O Hf O O O O O O O O O O O O Hf O O O O Hf Hf O O Hf O O O Hf Hf Hf O Hf O O Hf O O O P O O Zr O O O O O P O O O O P P O O O P O P O O O O Zr", "tags": "011011000100011110110110101111011001110111111100100100111010000011000100212111112222122221121212211111221112212111212121221212121222212221112211111111111111111111111111111", "positions_angstrom": [[5.265, 9.789, 6.165], [7.551, 5.809, 9.206], [1.9, 5.05, 12.989], [4.364, 3.748, 6.57], [8.663, 5.325, 10.326], [2.607, 5.013, 14.428], [2.082, 4.79, 7.22], [4.171, 7.804, 8.178], [0.012, 1.104, 6.892], [3.476, 9.642, 11.896], [4.382, 6.175, 7.898], [0.307, 8.926, 5.9], [2.952, 1.602, 7.375], [1.261, 0.563, 12.272], [9.521, 8.014, 11.46], [8.297, 1.135, 12.008], [4.283, 4.871, 14.341], [5.263, 8.869, 7.542], [9.888, 3.184, 11.104], [9.84, 9.416, 12.191], [6.665, 4.502, 8.69], [3.862, 8.181, 11.322], [1.797, 2.93, 9.109], [0.81, 10.486, 6.003], [0.357, 10.118, 13.245], [8.231, 9.89, 6.137], [1.464, 6.16, 11.905], [6.739, 7.926, 11.246], [5.246, 2.719, 13.674], [1.293, 9.178, 14.148], [0.596, 0.721, 8.39], [8.41, 2.645, 11.418], [9.03, 3.052, 14.489], [3.448, 6.298, 5.529], [4.139, 8.991, 5.239], [8.075, 7.484, 12.029], [2.684, 0.506, 11.542], [7.519, 2.595, 10.095], [2.056, 1.378, 8.708], [2.74, 7.102, 11.696], [9.426, 8.131, 9.804], [2.285, 6.376, 15.136], [6.646, 6.981, 9.916], [7.016, 9.58, 11.026], [10.114, 4.572, 10.249], [3.415, 1.863, 12.06], [1.498, 8.148, 5.109], [10.365, 4.466, 8.696], [9.555, 1.697, 15.27], [6.758, 9.815, 5.478], [2.825, 8.132, 7.32], [6.136, 3.248, 9.569], [8.307, 6.558, 7.99], [2.994, 7.885, 5.712], [4.0, 8.172, 9.721], [2.697, 0.554, 9.921], [4.922, 2.357, 12.093], [8.932, 0.849, 6.529], [0.138, 7.046, 12.137], [9.318, 9.075, 5.211], [3.603, 5.219, 6.79], [0.397, 2.699, 6.781], [4.455, 2.186, 7.176], [5.073, 0.924, 6.339], [5.26, 3.484, 10.964], [1.0, 5.261, 10.667], [5.297, 2.321, 8.575], [10.45, 8.149, 7.318], [1.056, 3.74, 7.89], [5.303, 7.779, 11.967], [9.045, 8.014, 8.148], [8.076, 9.159, 7.57], [2.105, 5.656, 24.831], [2.208, 1.706, 20.93], [9.1, 5.655, 24.828], [9.06, 8.412, 19.731], [4.064, 4.229, 19.115], [2.196, 3.174, 19.518], [5.785, 6.634, 19.538], [7.275, 0.385, 20.757], [9.093, 2.846, 24.887], [2.099, 0.405, 24.837], [0.351, 1.697, 24.465], [0.355, 0.443, 22.882], [9.124, 3.135, 19.607], [9.107, 9.534, 23.368], [9.105, 0.406, 24.839], [0.35, 3.17, 23.079], [3.852, 6.945, 24.463], [3.712, 9.685, 19.227], [7.212, 9.31, 19.482], [5.602, 8.095, 24.89], [6.292, 8.006, 18.051], [5.598, 0.405, 24.824], [3.899, 0.518, 20.738], [7.36, 0.438, 22.881], [2.103, 4.283, 23.36], [8.931, 4.405, 21.07], [0.228, 9.698, 19.331], [2.44, 4.37, 21.138], [3.972, 5.605, 20.691], [7.274, 3.957, 18.993], [9.098, 4.28, 23.362], [7.338, 5.692, 22.881], [7.289, 5.598, 20.666], [5.508, 2.928, 18.695], [0.375, 2.132, 19.291], [5.595, 4.285, 23.364], [2.105, 2.847, 24.888], [7.587, 9.733, 17.016], [2.102, 8.097, 24.889], [1.688, 6.631, 17.66], [2.058, 9.71, 21.148], [5.542, 9.925, 21.33], [7.357, 8.416, 23.078], [8.962, 1.749, 20.959], [5.598, 5.653, 24.842], [9.099, 9.814, 21.267], [3.84, 0.436, 22.876], [8.046, 1.234, 18.665], [5.603, 9.527, 23.36], [5.595, 2.845, 24.888], [0.672, 4.668, 19.183], [3.853, 8.412, 23.071], [2.151, 9.291, 17.244], [3.847, 1.696, 24.457], [1.98, 8.563, 19.339], [3.849, 3.16, 23.063], [5.658, 4.586, 21.306], [7.352, 6.945, 24.465], [0.355, 8.416, 23.068], [0.357, 5.693, 22.876], [7.345, 3.165, 23.069], [0.348, 0.641, 20.771], [0.355, 6.949, 24.459], [2.104, 9.533, 23.362], [3.856, 5.689, 22.88], [3.798, 0.035, 17.389], [3.702, 1.675, 18.77], [2.904, 7.141, 20.232], [7.348, 1.699, 24.459], [9.107, 8.095, 24.891], [0.154, 7.096, 19.356], [5.742, 1.761, 20.3], [1.886, 2.571, 16.17], [5.029, 3.348, 16.224], [0.36, 2.156, 16.116], [8.557, 6.702, 16.28], [6.643, 6.932, 16.351], [5.981, 1.202, 17.355], [5.854, 1.085, 11.728], [8.272, 7.347, 18.177], [2.103, 3.533, 14.95], [0.504, 5.947, 18.366], [8.419, 7.14, 20.986], [9.975, 8.007, 15.891], [6.755, 4.299, 14.751], [9.96, 0.577, 14.233], [7.04, 0.156, 12.191], [7.458, 0.675, 17.337], [7.786, 3.759, 12.54], [2.093, 3.377, 17.394], [8.779, 5.503, 14.3], [8.138, 4.198, 13.99], [4.962, 9.076, 16.998], [5.256, 3.768, 14.832], [2.742, 1.332, 16.01], [6.941, 10.142, 13.547], [8.278, 1.483, 16.233], [9.926, 5.523, 17.329], [1.4, 8.05, 15.824]]}, "structure_after_r2SCAN": {"cell_angstrom": [10.5, 10.5, 30.0], "elements": "Si Si O O O Si O Si Si O O Si O O Si O O O O O O Si O O Si Si Si Si O O O Si O O O O Si O Si O O O O O Si O O O Si O O Si O Si O O Si O O O Si O Si O O O O O Si O Si O O O O Hf O Hf O Hf O O Hf O Hf Hf O O Hf O O O Hf O Hf O Hf O O O Hf O Hf O Hf Hf O Hf O O O O O O O O O O O O Hf O O O O Hf Hf O O Hf O O O Hf Hf Hf O Hf O O Hf O O O P O O Zr O O O O O P O O O O P P O O O P O P O O O O Zr", "tags": "011011000100011110110110101111011001110111111100100100111010000011000100212111112222122221121212211111221112212111212121221212121222212221112211111111111111111111111111111", "positions_angstrom": [[5.265, 9.789, 6.165], [7.565, 5.791, 9.206], [1.935, 5.037, 12.966], [4.364, 3.748, 6.57], [8.673, 5.302, 10.319], [2.796, 5.024, 14.333], [2.082, 4.79, 7.22], [4.171, 7.804, 8.178], [0.012, 1.104, 6.892], [3.493, 9.628, 11.872], [4.382, 6.175, 7.898], [0.307, 8.926, 5.9], [2.952, 1.602, 7.375], [1.273, 0.533, 12.296], [9.525, 7.969, 11.443], [8.319, 1.029, 11.875], [4.446, 4.756, 14.081], [5.263, 8.869, 7.542], [9.894, 3.119, 11.044], [9.887, 9.371, 12.124], [6.665, 4.502, 8.69], [3.862, 8.163, 11.32], [1.805, 2.931, 9.097], [0.81, 10.486, 6.003], [0.39, 10.017, 13.239], [8.231, 9.89, 6.137], [1.472, 6.128, 11.891], [6.731, 7.884, 11.234], [5.321, 2.534, 13.652], [1.346, 9.042, 14.056], [0.596, 0.721, 8.39], [8.417, 2.547, 11.316], [9.08, 2.87, 14.179], [3.448, 6.298, 5.529], [4.139, 8.991, 5.239], [8.072, 7.461, 12.005], [2.682, 0.486, 11.546], [7.555, 2.522, 9.97], [2.056, 1.378, 8.708], [2.715, 7.096, 11.619], [9.426, 8.11, 9.782], [2.707, 6.479, 14.918], [6.636, 6.936, 9.908], [7.004, 9.515, 10.921], [10.12, 4.54, 10.253], [3.44, 1.84, 12.021], [1.498, 8.148, 5.109], [10.365, 4.466, 8.696], [9.573, 1.634, 15.158], [6.758, 9.815, 5.478], [2.825, 8.132, 7.32], [6.164, 3.229, 9.558], [8.307, 6.558, 7.99], [2.994, 7.885, 5.712], [4.023, 8.179, 9.712], [2.675, 0.545, 9.918], [4.962, 2.284, 12.067], [8.932, 0.849, 6.529], [0.117, 6.971, 12.099], [9.318, 9.075, 5.211], [3.603, 5.219, 6.79], [0.397, 2.699, 6.781], [4.455, 2.186, 7.176], [5.073, 0.924, 6.339], [5.311, 3.438, 10.959], [1.014, 5.206, 10.66], [5.297, 2.321, 8.575], [10.45, 8.149, 7.318], [1.056, 3.74, 7.89], [5.298, 7.74, 11.956], [9.045, 8.014, 8.148], [8.076, 9.159, 7.57], [2.041, 5.526, 24.701], [2.154, 1.569, 20.798], [9.036, 5.526, 24.698], [9.049, 8.323, 19.523], [3.99, 4.114, 19.014], [2.121, 3.054, 19.413], [5.819, 6.545, 19.385], [7.234, 0.246, 20.637], [9.03, 2.716, 24.757], [2.035, 0.275, 24.707], [0.288, 1.567, 24.335], [0.291, 0.314, 22.752], [9.065, 3.037, 19.474], [9.043, 9.404, 23.238], [9.041, 0.277, 24.709], [0.287, 3.04, 22.949], [3.788, 6.815, 24.333], [3.665, 9.609, 19.114], [7.19, 9.214, 19.311], [5.538, 7.965, 24.76], [6.266, 7.899, 17.896], [5.534, 0.275, 24.694], [3.891, 0.439, 20.63], [7.296, 0.308, 22.751], [2.039, 4.153, 23.23], [8.854, 4.254, 20.967], [0.182, 9.635, 19.205], [2.349, 4.27, 21.008], [3.887, 5.471, 20.578], [7.201, 3.865, 18.908], [9.034, 4.151, 23.232], [7.274, 5.562, 22.751], [7.237, 5.459, 20.56], [5.453, 2.837, 18.618], [0.313, 2.021, 19.176], [5.531, 4.155, 23.234], [2.041, 2.717, 24.758], [7.568, 9.769, 16.779], [2.038, 7.968, 24.759], [1.385, 6.039, 17.038], [2.008, 9.554, 21.048], [5.493, 9.787, 21.187], [7.293, 8.286, 22.948], [8.91, 1.625, 20.826], [5.534, 5.523, 24.712], [9.038, 9.671, 21.119], [3.776, 0.306, 22.746], [7.996, 1.174, 18.541], [5.539, 9.397, 23.23], [5.531, 2.716, 24.758], [0.545, 4.548, 19.039], [3.79, 8.282, 22.941], [2.106, 9.077, 17.15], [3.783, 1.566, 24.327], [1.948, 8.524, 19.288], [3.786, 3.03, 22.933], [5.575, 4.458, 21.159], [7.288, 6.815, 24.335], [0.291, 8.286, 22.938], [0.293, 5.563, 22.746], [7.281, 3.036, 22.939], [0.264, 0.549, 20.666], [0.291, 6.819, 24.329], [2.04, 9.403, 23.232], [3.793, 5.559, 22.75], [3.72, -0.079, 17.275], [3.66, 1.568, 18.638], [2.865, 6.924, 19.788], [7.284, 1.569, 24.329], [9.044, 7.965, 24.761], [0.197, 7.057, 18.875], [5.681, 1.632, 20.198], [1.933, 2.543, 16.038], [4.982, 3.357, 16.135], [0.401, 2.212, 15.863], [8.456, 6.546, 16.102], [6.536, 6.739, 16.229], [5.963, 1.219, 17.195], [5.871, 1.017, 11.624], [8.284, 7.484, 17.839], [2.276, 3.571, 14.905], [0.321, 5.713, 18.08], [8.49, 6.946, 20.687], [9.982, 7.682, 15.556], [6.856, 4.085, 14.705], [9.947, 0.4, 14.24], [7.049, 0.085, 12.09], [7.429, 0.679, 17.185], [7.709, 3.637, 12.388], [2.073, 3.26, 17.316], [8.801, 5.355, 14.066], [8.167, 4.045, 13.826], [4.948, 9.038, 16.882], [5.32, 3.66, 14.744], [2.73, 1.267, 15.858], [6.963, 10.052, 13.436], [8.304, 1.559, 16.143], [9.515, 5.251, 17.338], [1.402, 7.818, 15.716]]}, "run_times": ["melt and quench of 2 cells with the learned potential PET-MAD, 64 runs (171 atoms): 2,041 to 5,690 s each on 4 vCPUs (AMD EPYC, Intel Xeon).", "r²SCAN relaxation, 128 runs (171 atoms): 149 to 889 s each on 16 vCPUs (AMD EPYC, Intel Xeon).", "HSE06 single point, 4 runs (171 atoms): 454 to 640 s each on 16 vCPUs (AMD EPYC, Intel Xeon)."]}